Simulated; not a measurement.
{"formula": "La3PdC", "space_group": "C2/m", "property": "electric field gradients and quadrupole couplings", "method": {"name": "r²SCAN", "program": "our DFT code", "known_error": "In our tests on 74 crystals, 83 quadrupole couplings of various elements lay typically 10% from the measured ones, and within 25% four times in five, though small ones can be far off."}, "notes": ["The gradients are for atoms at rest. Vzz is the tensor's principal value of largest size. A coupling is the size of eQVzz/h, for the isotope's tabulated quadrupole moment Q (Stone, IAEA, INDC(NDS)-0833, 2021). A site's number counts its element's sites in the structure's order.", "The gradient at Pd is what is left of large parts that cancel. In our repeats of gradients over 0.3 × 10²¹ V/m² that passed our other checks, our DFT code's and VASP's sizes differed by over a quarter at 3 of 36 sites of Pd and 12 of 55 of Pt."], "caution": "Some of these results are doubtful; see the notes after them.", "structure": {"cell": {"a": 14.433, "b": 3.86, "c": 9.555, "beta": 93.46}, "sites": [["La", "4i", 0.0482, 0, 0.1929], ["La", "4i", 0.2351, 0, 0.8179], ["La", "4i", 0.3563, 0, 0.4869], ["Pd", "4i", 0.4022, 0, 0.0485], ["C", "4i", 0.1996, 0, 0.3466]], "relaxed_in": "r²SCAN", "starting_structure": "a calculated one from the Alexandria database"}, "values": {"sites": {"La1": {"Vzz_1e21_V_per_m2": -15.9, "asymmetry": 0.44, "Vzz_axis": "towards a neighbouring C", "isotope": "139La", "quadrupole_coupling_size_MHz": 79.2, "highest_NQR_line_MHz": 16.6}, "La2": {"Vzz_1e21_V_per_m2": 22.2, "asymmetry": 0.21, "Vzz_axis": "at 84° to its shortest bond (to C)", "isotope": "139La", "quadrupole_coupling_size_MHz": 110, "highest_NQR_line_MHz": 23.5}, "La3": {"Vzz_1e21_V_per_m2": -8.3, "asymmetry": 0.79, "Vzz_axis": "at 67° to its shortest bond (to C)", "isotope": "139La", "quadrupole_coupling_size_MHz": 41.4, "highest_NQR_line_MHz": 8.27}, "Pd": {"Vzz_1e21_V_per_m2": -7.37, "asymmetry": 0.79, "isotope": "105Pd", "quadrupole_coupling_size_MHz": 118, "highest_NQR_line_MHz": 32.2}, "C": {"Vzz_1e21_V_per_m2": -0.62, "asymmetry": 0.29}}}, "ground_state": {"method": "r²SCAN", "program": "our DFT code", "energy_above_hull_meV_per_atom": 52, "magnetic_order": "none"}, "notes_on_the_results": {"notes": ["At Pd and C, a coarser mesh of k-points may change the gradient by up to a quarter, or by 0.04 × 10²¹ V/m² where it is small."]}, "run_times": {"this_property": ["Our DFT code, r²SCAN single point with electric field gradients, 2 runs (10 atoms): 23 s (784 k-points) and 45 s (1,764 k-points) on 16 vCPUs (AMD EPYC)."]}}